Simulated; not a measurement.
{"formula": "Ag2Nb(S2)(P2S6)", "space_group": "Pnma", "property": "relaxed structure and ground state", "method": {"name": "PBE", "program": "VASP 6.6.1", "in_general": "The crystal is relaxed with density functional theory in VASP, a plane-wave PAW code, using PBE, a GGA functional, with spin. DFT starts from a learned potential's guess (PET-MAD or PET-OMat) where that lies near the starting structure, and from the starting structure too where the guess goes far. A few collinear magnetic orders are tried wherever a moment survives, and the relaxation keeps the starting symmetry unless such an order lowers it. All this is at 0 K, for perfectly ordered crystals, without zero-point energy, spin–orbit coupling, a Hubbard U or long-range dispersion forces. VASP gives the energies, forces and stresses, and our own optimiser moves the atoms and the cell, with the stress corrected for the finite cutoff."}, "structure": {"cell": {"a": 12.511, "b": 26.872, "c": 6.891}, "sites": [["Ag", "8d", 0.081, 0.0579, -0.0144], ["Ag", "8d", 0.1611, 0.0381, 0.5513], ["Nb", "8d", 0.143, 0.6959, 0.9805], ["P", "8d", 0.1149, 0.6072, 0.3235], ["P", "8d", 0.1688, 0.6079, 0.6406], ["S", "4c", 0.0205, 0.25, 0.0415], ["S", "4c", 0.1932, 0.25, 0.5047], ["S", "4c", 0.2856, 0.25, 0.7461], ["S", "4c", 0.4284, 0.25, 0.2166], ["S", "8d", 0.0186, 0.6659, 0.2618], ["S", "8d", 0.0347, 0.6221, 0.7987], ["S", "8d", 0.0368, 0.5397, 0.2983], ["S", "8d", 0.2538, 0.5417, 0.6805], ["S", "8d", 0.2333, 0.1661, 0.1979], ["S", "8d", 0.2496, 0.6207, 0.163]], "relaxed_in": "PBE", "starting_structure": "a measured one from the Crystallography Open Database", "before_relaxation": {"space_group": "Pnma", "cell": {"a": 12.219, "b": 26.372, "c": 6.752}, "sites": [["Ag", "8d", 0.0848, 0.0546, 0.0133], ["Ag", "8d", 0.1493, 0.0437, 0.5078], ["Nb", "8d", 0.1325, 0.6956, 0.9667], ["P", "8d", 0.1068, 0.6064, 0.3074], ["P", "8d", 0.1576, 0.6071, 0.6257], ["S", "4c", 0.0351, 0.25, 0.0604], ["S", "4c", 0.2002, 0.25, 0.4996], ["S", "4c", 0.2977, 0.25, 0.7404], ["S", "4c", 0.4388, 0.25, 0.1957], ["S", "8d", 0.005, 0.6645, 0.251], ["S", "8d", 0.0188, 0.6228, 0.7765], ["S", "8d", 0.0309, 0.5375, 0.2804], ["S", "8d", 0.2346, 0.5393, 0.6737], ["S", "8d", 0.2417, 0.1659, 0.1764], ["S", "8d", 0.2434, 0.6213, 0.1479]]}}, "values": {"volume_Å3_per_atom": 22.28, "density_g_per_cm3": 3.6, "formation_energy_eV_per_atom": -0.39, "band_gap_eV": 1.63, "least_direct_gap_eV": 1.66, "magnetic_order": "none"}, "measured": ["The calculation began from the structure of COD 1509676 (Wu and Bensch, Journal of Solid State Chemistry, 2008, doi:10.1016/j.jssc.2008.11.017)."], "notes_on_the_results": {"notes": ["Relaxed Ag₂Nb(S₂)(P₂S₆): space group Pnma, 104 atoms in the primitive cell, 22.28 Å³ per atom, 3.60 g/cm³", "Neighbours: Ag1 has 3 S (2 at 2.50 and 1 at 2.70 Å) and 1 Ag at 3.20 Å [AgS₃, flat, with angles of 104, 105 and 151°]. Ag2 has 5 S (4 at 2.59 to 2.77 and 1 at 3.13 Å) and 1 Ag at 3.20 Å. Nb has 8 S at 2.49 to 2.73 Å and 1 Nb at 2.91 Å. P1 and P2 have 3 S at 2.03 to 2.09 Å and 1 P at 2.29 Å. S1, S2, S3 and S4 have 1 S at 2.03 Å and 2 Nb at 2.49 to 2.52 Å. S5 and S9 have 1 P at 2.03 Å and 1 Nb at 2.61 Å (P–S–Nb 91 to 92°). S6 and S10 have 1 P at 2.04 to 2.05 Å, 1 Ag at 2.60 to 2.70 Å and 1 Nb at 2.71 to 2.73 Å. S7 has 1 P at 2.07 Å and 3 Ag (1 at 2.50, 1 at 2.69 and 1 at 3.13 Å). S8 has 1 P at 2.09 Å and 3 Ag (1 at 2.50, 1 at 2.59 and 1 at 2.77 Å).", "DFT ends in this structure both from the starting structure and from a learned potential's guess.", "Formation energy: −0.390 eV per atom, from fcc Ag (space group Fm-3m), bcc Nb (space group Im-3m), black P (space group Cmce; measured enthalpies usually start from red P or else from white P, which lies higher) and orthorhombic S₈ (space group Fddd).", "Magnetism: no moments survive from a start with parallel spins.", "Band gap (PBE): 1.63 eV, indirect, from Γ to a point near k = (0, 0, 0.17). At their nearest, the two edges' k-points lie 0.15 Å⁻¹ apart. The least direct gap is 1.66 eV, at a point near k = (0, 0, 0.09). Here k is in the reciprocal axes of the conventional cell."]}, "run_times": {"this_calculation": ["The learned potential PET-MAD, first guess at the structure, which DFT may not use (104 atoms): 31 s on 4 vCPUs (AMD EPYC).", "VASP, PBE single point, 3 runs (104 atoms): from 31 min (4 k-points, spin-polarised, light settings) to 50 min (12 k-points) on 32 vCPUs (Intel Xeon), summing to 2.0 h.", "The learned potential PET-OMat, finite-difference Hessian to precondition DFT's relaxation, 2 runs (104 atoms): 32 to 43 s each on 4 vCPUs (AMD EPYC).", "VASP, PBE relaxation, 2 runs (104 atoms, 4 k-points): 3.1 h (9 steps) and 4.2 h (8 steps) on 32 vCPUs (AMD EPYC).", "VASP, PBE single point with band energies (104 atoms, 6 k-points, bands at 46 k-points): 4.1 h on 32 vCPUs (AMD EPYC).", "Together these used 429 vCPU-hours."]}}